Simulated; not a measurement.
{"formula": "ZnGaAlSe4", "space_group": "I-4", "property": "Pockels effect", "method": {"name": "r²SCAN perturbation theory for χ⁽²⁾, the Raman tensors, the Born charges and the vibrations at Γ, in a clamped cell at 0 K and at low optical frequency", "program": "The DFT code, with our own scripts for combining those by Veithen, Gonze and Ghosez's formula", "known_error": "In our tests on ten bulk crystals with gaps over 1.5 eV in r²SCAN, a main entry was typically 16% from the measured one and 0.6 to 1.3 times it, but three or four times off against films of AlN and GaN, and other entries were rougher."}, "notes": ["r is in Voigt's notation, with x, y and z along a, b and c. Symmetry gives the entries that aren't listed, and all change sign in the inverted crystal.", "Each largest value is over all polarisations of the light and directions of the field. The field's sense, which isn't given, is the one that makes r positive, and its parts' signs follow that.", "A field E changes the refractive index n by −n³rE/2.", "The remaining notes are on the crystal's structure and ground state.", "The gap in r²SCAN is typically 20 to 30% too narrow, by our tests."], "structure": {"cell": {"a": 5.566, "c": 10.94}, "sites": [["Zn", "2a", 0, 0, 0], ["Ga", "2c", 0, 0.5, 0.25], ["Al", "2b", 0, 0, 0.5], ["Se", "8g", 0.2362, 0.2539, 0.6309]], "relaxed_in": "r²SCAN", "starting_structure": "a calculated one from the Open Quantum Materials Database"}, "values": {"largest_r_pm_per_V": 3.17, "largest_n3r_pm_per_V": 48.3, "largest_n3r_over_the_permittivity_along_the_field_pm_per_V": 5.39, "of_the_largest_r": {"light_polarised": "at θ = 55° from z and φ = −42° from x", "field": "at θ = 54° from z and φ = −41° from x", "electrons_part_pm_per_V": 2.97, "ions_part_pm_per_V": 0.2, "clamped_permittivity_along_the_field": 9.0, "vibrations_that_give_most": [{"frequency_cm-1": 125, "part_pm_per_V": 0.33, "kinetic_energy": "67% on Se and 32% on Ga"}, {"frequency_cm-1": 230, "part_pm_per_V": -0.21, "kinetic_energy": "50% on Ga and 49% on Se"}, {"frequency_cm-1": 83, "part_pm_per_V": 0.17, "kinetic_energy": "59% on Se, 29% on Zn and 10% on Ga"}]}, "r_pm_per_V": {"r63": -2.76, "r41": -2.71, "r51": 0.37, "r13": 0.32}, "electrons_parts_pm_per_V": {"r63": -2.59, "r41": -2.53, "r51": 0.34, "r13": 0.35}, "ions_parts_pm_per_V": {"r63": -0.17, "r41": -0.17, "r51": 0.03, "r13": -0.03}, "refractive_indices_for_light_polarised": {"across c": 2.469, "along c": 2.499}}, "ground_state": {"method": "r²SCAN", "program": "dft", "energy_above_hull_meV_per_atom": 1, "magnetic_order": "none"}, "notes_on_the_results": {"notes": ["The electrons' response keeps r²SCAN's own gap, which is about 2.5 eV on its k-mesh, though a mesh can miss the band edges. The cell is clamped, as above its acoustic resonances, so the part that a piezoelectric strain adds is left out.", "The product n³r is largest for about the same light and field as r.", "The ratio of n³r to the clamped permittivity along the field is largest for about the same light and field as r."]}, "run_times": {"this_property": ["r²SCAN DFPT Raman tensors and χ⁽²⁾ with their ground state (7 atoms, 4×4×4 k-mesh, 6×6×6 k-mesh for the density and further k-points of its own for the field's response): 62 s on 16 vCPUs (Intel Xeon).", "r²SCAN DFPT Γ-point phonons, permittivity and Born charges with their ground state (7 atoms, 5×5×5 k-mesh, further k-points of its own for the field's response): 26 s on 16 vCPUs (AMD EPYC).", "Together these used 23 vCPU-minutes."]}}